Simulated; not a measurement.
{"formula": "Sc12Co5Ga", "space_group": "Immm", "property": "magnetic moments under pressure", "method": {"name": "r²SCAN, from cells of slightly less and more volume with the shape and atoms relaxed, at 0 K", "program": "dft", "known_error": "In our tests of r²SCAN on three strongly magnetic metals, the net moment's fall with pressure was within 12% of the measured one in two of them, but three times too small in YFe₂, and in 29 crystals whose d ln m/d ln V was 1 or more, another meta-GGA found no magnetic order in half, and typically differed by a factor of two in the rest."}, "notes": ["The remaining notes are on the crystal's structure and ground state.", "r²SCAN puts the magnetic metals Cr, Fe and Co too low in energy beside many of their compounds, so one that has been made can seem unstable, most of all where that element is among its competing phases.", "r²SCAN can give a metal moments that are too large, or that the real one lacks, and can choose the wrong order."], "values": {"log_moment_slope_with_log_volume": 4.97, "hydrostatic_bulk_modulus_GPa": 74.4}, "structure": {"cell": {"a": 8.565, "b": 8.803, "c": 9.099}, "sites": [["Sc", "8l", 0, 0.1917, 0.2329], ["Sc", "8m", 0.3053, 0, 0.3252], ["Sc", "8n", 0.2754, 0.18, 0], ["Co", "2a", 0, 0, 0], ["Co", "4g", 0, 0.3464, 0], ["Co", "4j", 0.5, 0, 0.1191], ["Ga", "2c", 0.5, 0.5, 0]], "relaxed_in": "r²SCAN", "starting_structure": "a calculated one from the Alexandria database"}, "ground_state": {"method": "r²SCAN", "program": "dft", "energy_above_hull_meV_per_atom": 20, "magnetic_order": "antiferromagnetic"}, "notes_on_the_results": {"notes": ["With 2% less and more volume (steps of 0.02 in ln V), and the shape and atoms relaxed, in the same magnetic order, the pressure changes by +1.51 and −1.46 GPa, which is a bulk modulus of 74.4 GPa. Each 1% of volume changes a by 0.28%, b by 0.42% and c by 0.30%.", "The integral of the spin density's size, which is 0.44 μB per atom, changes by −11.75% when squeezed and by +8.11% when stretched, so d ln m/d ln V is 4.97."]}, "run_times": {"this_property": ["r²SCAN relaxation in a fixed cell, 8 runs (36 atoms, 128 k-points, spin-polarised): from 3.1 min (3 steps) to 5.1 min (4 steps) on 16 vCPUs (Intel Xeon), summing to 36 min."]}}